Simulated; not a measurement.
{"formula": "Nb2FePdSn2", "space_group": "I-42d", "property": "Seebeck coefficient against doping and temperature", "of": {"carriers": "electrons"}, "method": {"name": "Boltzmann equation at a constant relaxation time, on r²SCAN's bands with spin–orbit coupling", "program": "The DFT code and BoltzTraP2 26.3.1", "known_error": "In our tests on 18 doped crystals with gaps under 1 eV in r²SCAN, it missed 76 measured coefficients by 24 μV/K in the median, and nine in ten by under 100."}, "notes": ["BoltzTraP2 interpolated the bands from 133 k-points that symmetry leaves distinct, and misses further points near the edges by about 1 meV.", "In an intermetallic compound of a transition metal, HSE06 can make the gap far too wide.", "Each mass is that of one parabolic band with as many electrons and the same conductivity or Seebeck coefficient. Those are of the electrons alone, and count the undoped crystal's own among them.", "The values without an axis are for grains of all orientations side by side.", "While one sign of carrier conducts, the coefficient depends on how the relaxation time changes with energy, and not on its length. The second set of values has scattering in proportion to the density of states, which in doped crystals missed measurements by more, nearly always falling short, and sometimes had the wrong sign.", "Doping only moves the Fermi level in the static crystal's bands, which is crude at 10²¹ per cm³. Phonon drag and polarons are left out, and whether the crystal can be so doped or so heated isn't calculated.", "The remaining notes are on the crystal's structure and ground state.", "r²SCAN puts the magnetic metals Cr, Fe and Co too low in energy beside many of their compounds, so one that has been made can seem unstable, most of all where that element is among its competing phases.", "In an intermetallic compound, boride, carbide or silicide of a transition metal, the gap in r²SCAN can be too wide as well as too narrow."], "caution": "Some of these results are doubtful; see the notes after them.", "values": {"net_doping_per_cm3": [1e+18, 1e+19, 1e+20, 1e+21], "seebeck_coefficient_microvolt_per_K": {"300 K": [-571, -375, -192, -67], "600 K": [-446, -475, -286, -119], "900 K": [-110, -263, -331, -156]}, "seebeck_coefficient_with_scattering_by_density_of_states_microvolt_per_K": {"300 K": [-512, -316, -134, -30], "600 K": [-506, -405, -215, -63], "900 K": [-263, -326, -264, -92]}, "seebeck_coefficient_by_axis_microvolt_per_K": {"a": {"300 K": [-568, -371, -188, -67], "600 K": [-403, -472, -284, -118], "900 K": [-52, -221, -327, -154]}, "c": {"300 K": [-585, -389, -204, -67], "600 K": [-618, -488, -295, -123], "900 K": [-391, -433, -344, -162]}}, "conductivity_over_relaxation_time_1e18_per_ohm_m_s": {"300 K": [0.026, 0.26, 2.6, 26], "600 K": [0.039, 0.26, 2.6, 24], "900 K": [0.4, 0.48, 2.4, 21]}, "conductivity_over_relaxation_time_by_axis_1e18_per_ohm_m_s": {"a": {"300 K": [0.031, 0.31, 3.1, 30], "600 K": [0.047, 0.3, 3.0, 27], "900 K": [0.5, 0.58, 2.7, 24]}, "c": {"300 K": [0.016, 0.16, 1.7, 18], "600 K": [0.024, 0.17, 1.8, 17], "900 K": [0.2, 0.29, 1.7, 15]}}, "undoped_seebeck_coefficient_microvolt_per_K": {"600 K": -119, "900 K": -88}, "undoped_seebeck_coefficient_with_scattering_by_density_of_states_microvolt_per_K": {"600 K": -380, "900 K": -252}, "undoped_seebeck_coefficient_by_axis_microvolt_per_K": {"a": {"600 K": -41, "900 K": -30}, "c": {"600 K": -554, "900 K": -382}}, "undoped_conductivity_over_relaxation_time_1e18_per_ohm_m_s": {"600 K": 0.028, "900 K": 0.4}, "undoped_conductivity_over_relaxation_time_by_axis_1e18_per_ohm_m_s": {"a": {"600 K": 0.035, "900 K": 0.5}, "c": {"600 K": 0.013, "900 K": 0.2}}, "undoped_carriers_of_each_sign_per_cm3": {"600 K": 6.5e+17, "900 K": 1e+19}, "fermi_level_above_the_conduction_band_bottom_eV": {"300 K": [-0.11, -0.04, 0.03, 0.18], "600 K": [-0.26, -0.15, -0.02, 0.16], "900 K": [-0.28, -0.24, -0.1, 0.12]}, "conductivity_mass_in_electron_masses": {"300 K": [1.1, 1.1, 1.1, 1.1], "600 K": [1.1, 1.1, 1.1, 1.2], "900 K": [1.2, 1.2, 1.2, 1.3]}, "seebeck_mass_in_electron_masses": {"300 K": [1.8, 1.8, 1.9, 2.3], "600 K": [2.1, 2.1, 2.1, 2.2], "900 K": [2.1, 2.1, 2.1, 2.2]}, "highest_power_factor_over_relaxation_time_1e10_W_per_m_K2_s": {"300 K": 13, "600 K": 35, "900 K": 52}, "doping_at_that_power_factor_per_cm3": {"300 K": 5e+20, "600 K": 7e+20, "900 K": 9e+20}, "seebeck_coefficient_at_that_power_factor_microvolt_per_K": {"300 K": -99, "600 K": -139, "900 K": -162}, "with_a_coefficient_of_at_least_100_microvolt_per_K": {"highest_power_factor_over_relaxation_time_1e10_W_per_m_K2_s": {"300 K": 13}, "doping_at_that_power_factor_per_cm3": {"300 K": 5e+20}, "seebeck_coefficient_at_that_power_factor_microvolt_per_K": {"300 K": -101}}, "gap_of_these_bands_eV": 0.65}, "structure": {"cell": {"a": 6.101, "c": 12.091}, "sites": [["Nb", "8d", 0.2289, 0.25, 0.125], ["Fe", "4a", 0, 0, 0], ["Pd", "4b", 0, 0, 0.5], ["Sn", "8d", 0.7554, 0.25, 0.125]], "relaxed_in": "r²SCAN", "starting_structure": "a calculated one from the Open Quantum Materials Database"}, "ground_state": {"method": "r²SCAN", "program": "dft", "energy_above_hull_meV_per_atom": 48, "magnetic_order": "none"}, "notes_on_the_results": {"notes": ["The undoped crystal's own electrons and holes change the coefficient by 10 μV/K or more up to 10¹⁸ per cm³ at 600 K and up to 10¹⁹ at 900 K, and the second set's often at heavier doping and lower temperature too. Those values hang on the gap, and on giving electrons and holes the same relaxation time. HSE06 gives these bands a gap of 0.81 eV.", "The bands have a gap of 0.65 eV, against a gap of 0.66 eV without spin–orbit coupling.", "Within 0.3 eV of their bottom, the conduction bands have minima at a point near k = (0, 0, 0.81) (one valley, in one spin–orbit branch), at a point near k = (0, 0, 0.83) (2 valleys, in one spin–orbit branch), at the zone-boundary point k = (0, 0, 1) (one valley, 0.02 eV higher), at Γ (one valley, 0.07 eV higher) and further off at other points. Here k is in the reciprocal axes of the conventional cell. Valleys with a barrier of under 15 meV between them count as one. Where the coupling parts the spins, a valley that is named for a point may lie beside it.", "The undoped values hang on the gap, and the coefficient above all on the assumption that electrons and holes have the same relaxation time. At 300 K the gap is too wide for the sums to give them.", "The highest power factor is sought among the dopings of 10¹⁷ to 10²¹ per cm³ that give the coefficient the carriers' own sign, and leave the Fermi level within 0.5 eV of the gap. At 300 K its coefficient is under 100 μV/K in size, so the carriers' own conduction of heat would leave a poor thermoelectric."]}, "run_times": {"this_property": ["r²SCAN+SOC single point with band energies, 3 runs (12 atoms, 75 k-points): from 28 s (bands at 44 k-points) to 49 s (bands at 98 k-points) on 16 vCPUs, summing to 1.9 min.", "BoltzTraP2, band interpolation and Boltzmann transport (12 atoms, 38 bands, 133 irreducible k-points): 10 s on 4 vCPUs (AMD EPYC).", "BoltzTraP2, band interpolation and search for valleys (12 atoms, 38 bands, 133 irreducible k-points): 3 s on 4 vCPUs (AMD EPYC).", "Together these used 31 vCPU-minutes."]}}